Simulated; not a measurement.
{"step": "Ni(EtCp)2* → Ni(cyclo[C(CHCH3)CHCHCHCH])(EtCp)* + H*", "covered_by": "Ni*, 36 in the cell, or 22.9 a nm²", "abbreviations": {"EtCp": "ethylcyclopentadienyl, C7H9"}, "face": "δ-Ni₂Si(100)", "about": "Part of a network of reactions for the thermal atomic layer deposition of Ni2Si on itself. The slab was cut from the crystal at rev-vdW-DF2's lattice (a = 5.016, b = 3.715, c = 7.040 Å), and is 6.9 Å thick, with its lowest 44% of atoms held and Ni outermost. In rev-vdW-DF2 it had the lowest surface energy, by only 1 to 3%, of 57 endings of 9 low-index faces that aren't polar, each in its smallest cell, at chemical potentials midway between those of the film's equilibria with its two neighbouring solids. In rev-vdW-DF2's tests of this slab with Cl, CO and an adatom, a finer k-mesh than the energies' moved an energy of adsorption by up to 0.007 eV (0.5%), a wider cell (where the site was the same) by 0.009 eV (0.7%), and more held layers by 0.07 eV (5.0%), where the percentages are of those energies' mean size. The film is taken to be this form of the crystal, though it may grow in another, or be amorphous.", "method": "Plane-wave PAW DFT in our DFT code. rev-vdW-DF2 made the structures and vibrations, from starts that learned potentials proposed, and r²SCAN+rVV10, optB88-vdW and RPBE are single points on those structures. optB88-vdW is close kin to rev-vdW-DF2, so their agreement shows little. RPBE has no dispersion, so it binds large fragments too weakly, to the slab and to each other. A star marks what is adsorbed. Energies are electronic, with no zero-point energy unless they say so. PET-MAD ran with D3 dispersion. The slab is Ni72Si36, with its lowest 48 atoms held, in a cell of 1.57 nm² by 27.5 Å, with a dipole correction. Its k-mesh is 2×2 shifted for structures and 2×2 shifted for energies, which are extrapolated from a Gaussian smearing of 0.2 eV. Each energy had a search for lower electronic states. rev-vdW-DF2's also tested for a magnet, and the other methods have spin only where it found one. In a bond or a structure the slab's atoms are marked (s) and the layer's (l), and z is from the slab's highest atom under the layer alone. Atoms count as bonded within 1.22 times the sum of their covalent radii plus 0.1 Å, and hollows of different stacking aren't told apart. Wavenumbers are with the slab held still, so by the reduced mass the stretch of a bond to one of its atoms is too low, by up to about half where that atom is much the lighter. The layer is held still too, so the stretch of a heavy atom's bond to one of its light atoms can be several times too low. The layer serves as the surface. Its atoms stay near their places in the lowest arrangement found in which all touch the slab, and none of the slab's moves by over about 1.8 Å. Each energy is taken against that layer alone. Whatever the equation names is added to the whole layer. Whether such a layer would form, or last at a process's temperature, isn't tested here. Each reactant and product is at its lowest found, in a cell of its own with the whole layer. But Ni(EtCp)2* was sought by landing the free molecule, so a lower form may lie behind a barrier. A path may pass through such a form, and the values still count from the given one.", "the_layer_alone_in_rev-vdW-DF2": {"copies_by_their_bonds": {"Ni to 1 Ni": 12, "Ni to 3 Ni and 2 Si": 6, "Ni to 1 Ni and 1 Si": 6, "Ni to 4 Ni and 1 Si": 6, "Ni to 3 Ni": 6}, "contacts_of_bonding_length_between_copies": {"Ni–Ni": 108}}, "search": "The learned potential PET-MAD began 18 scans and 40 guesses with the bonds half made, and refined the lowest. DFT tried 3 of its lowest paths, and a lower one may exist. Moves between sites are taken to be faster than the step.", "known_errors": ["Against 15 barriers of small molecules on Ru, Rh, Ir and NiAl, derived from measurements (three are those of functionals that match molecular beams, one of them RPBE), the mean absolute error was 0.41 eV (46% of the mean size) in rev-vdW-DF2, 0.50 (55%) in r²SCAN+rVV10, 0.35 (39%) in optB88-vdW and 0.16 (18%) in RPBE. On average rev-vdW-DF2 put the 7 from the gas 0.56 eV (77%) too low, the 5 splittings on the surface 0.29 eV (31%) too low and the 3 recombinations 0.28 eV (22%) too high. In rev-vdW-DF2, 29 differences between them of over 0.2 eV (0.87 on average) were 58% off, and 86% had the right sign. So rev-vdW-DF2 missed our pass mark (0.2 eV and 25%, with differences under 50% off and 85% right in sign). RPBE met it. Trends between faces are barely tested. No measured case had a halogen, a precursor or a large ligand, or was on Mo or a silicide.", "In all 26 whole reactions that were checked against tabulated enthalpies (of metal halides, carbonyls and RuO₄), all four methods put the way from the gaseous precursor to the film too far uphill, by a mean 1.6 to 1.9 eV a molecule (47% to 57% of the mean size). Their spread doesn't show this error, and how it's shared among the steps is unknown.", "That check is of clean faces. Among spectators only two values were checked, water's binding among O on Ru and CO's barrier to burning among O on Rh (with 0.44 of a layer, against the measured 0.5), and the mean absolute error was 0.18 eV (20% of the mean size) in rev-vdW-DF2, 0.33 (37%) in r²SCAN+rVV10, 0.18 (21%) in optB88-vdW and 0.27 (30%) in RPBE. These are too few for a pass.", "A lower arrangement may exist. A fragment that is no step's reactant has seldom had such a start.", "Of 161 random states and tops on covered faces, a search twice as long from another seed found one lower by over 0.1 eV for 29 (18%), by 1.12 eV at most, and only a higher one for 25. It found one for 1 of the 2 that had none.", "In 14 random cases with no spin in the narrower cells, VASP's r²SCAN+rVV10 gave the saddles' heights over their two ends within 0.008 eV of this program's on average (1.0% of their mean size), and 0.04 eV at worst."], "outcome": "The top is a saddle that was converged on DFT's forces, with a negative curvature along its mode. DFT relaxations from its two sides gave the structures before and after it. Those could stop at 0.05 eV/Å, so either may be a shelf and no true minimum.", "top_above_the_reactants_eV": {"covered": {"rev-vdW-DF2": 0.2, "r²SCAN+rVV10": 0.35, "optB88-vdW": 0.33, "RPBE": 0.45, "range": "0.25 eV, 75% of their mean size (0.15 eV without RPBE)"}, "clean": {"rev-vdW-DF2": 0.61, "r²SCAN+rVV10": 0.62, "optB88-vdW": 0.68, "RPBE": 0.57}}, "top_above_the_free_molecule_eV": {"covered": {"rev-vdW-DF2": -2.27, "r²SCAN+rVV10": -1.93, "optB88-vdW": -2.18, "RPBE": 0.02, "range": "2.29 eV, 143% of their mean size (0.34 eV without RPBE)", "signs": "too near zero to tell"}, "clean": {"rev-vdW-DF2": -1.49, "r²SCAN+rVV10": -1.39, "optB88-vdW": -1.42, "RPBE": 0.23}}, "rise_of_the_top_from_the_clean_face_eV": {"rev-vdW-DF2": -0.78, "r²SCAN+rVV10": -0.54, "optB88-vdW": -0.76, "RPBE": -0.21, "range": "0.57 eV, 100% of their mean size (0.24 eV without RPBE)", "signs": "agree"}, "rates": {"about": "By transition-state theory, at kT/h over the highest in free energy of the top and the two sides, with no tunnelling, diffusion or count of equivalent paths. Where two fragments meet, a constant is per site, and is to be multiplied by both coverages. The adsorbate's atoms vibrate harmonically on a rigid slab, with imaginary modes and those under 50 cm⁻¹ raised to that, which understates the entropy of what is loosely bound. They leave out the layer's own vibrations and the entropy of its arrangements. The products apart have no energy here, so no rise to them is counted.", "°C": [200, 300, 400], "forward": {"rev-vdW-DF2_zero_point_change_to_the_top_eV": -0.17, "rev-vdW-DF2_prefactor_over_the_top_at_300_°C_per_s": "3.4e+12", "log10_rate_constant_per_s": {"rev-vdW-DF2": [12.1, 12.2, 12.3], "r²SCAN+rVV10": [10.5, 10.9, 11.2], "optB88-vdW": [10.8, 11.2, 11.4], "RPBE": [9.5, 10.1, 10.5], "range": [2.6, 2.1, 1.8], "range_without_RPBE": [1.6, 1.3, 1.1]}}, "from_the_gas": {"about": "Of an ideal gas that is trapped at every collision, and then either leaves or takes this step, on 15 sites a nm².", "collisions_per_site_and_s_at_10_Pa": [5200.0, 4700.0, 4300.0], "log10_chance_per_collision": {"rev-vdW-DF2": [0.0, 0.0, 0.0], "r²SCAN+rVV10": [0.0, 0.0, 0.0], "optB88-vdW": [0.0, 0.0, 0.0], "RPBE": [-5.5, -5.7, -5.7], "range": [5.5, 5.7, 5.7], "range_without_RPBE": [0.0, 0.0, 0.0]}}}, "in_rev-vdW-DF2": {"apart": {"Ni(EtCp)2*": "C to 1 Ni (×4)"}, "along_the_path": {"before": {"eV_against_the_top_on_the_structures_mesh": -0.17, "parting_C22–H23_Å": 1.18, "bonded": "C to 1 Ni (×5); H to 1 Ni; C to 2 Ni"}, "top": {"eV_against_the_top_on_the_structures_mesh": 0.0, "parting_C22–H23_Å": 1.51, "bonded": "C to 1 Ni (×5); H to 1 Ni; C to 2 Ni"}, "after": {"eV_against_the_top_on_the_structures_mesh": -0.46, "parting_C22–H23_Å": 2.46, "bonded": "C to 1 Ni (×5); H to 3 Ni; C to 2 Ni"}}, "at_the_top": {"bonds_to_the_slab_Å": {"C22–Ni(l)": [2.06], "H23–Ni(l)": [1.54], "C25–Ni(l)": [2.07], "C26–Ni(l)": [2.01], "C28–Ni(l)": [2.19], "C30–Ni(l)": [2.15, 2.19], "C32–Ni(l)": [2.1]}, "own_bonds_Å": {"C2–C6": 1.53, "Ni1–C9": 2.16, "C6–C9": 1.5, "Ni1–C10": 2.1, "C9–C10": 1.44, "Ni1–C12": 2.1, "C10–C12": 1.43, "Ni1–C14": 2.1, "C12–C14": 1.43, "Ni1–C16": 2.15, "C9–C16": 1.42, "C14–C16": 1.44, "C18–C22": 1.51, "C22–C25": 1.46, "C25–C26": 1.49, "Ni1–C28": 2.07, "C26–C28": 1.48, "Ni1–C30": 2.01, "C28–C30": 1.49, "Ni1–C32": 2.12, "C25–C32": 1.47, "C30–C32": 1.48}, "bader_charge_e": -0.17, "bader_charges_e": {"Ni1": 0.61, "C2": 0.03, "C6": 0.07, "C9": -0.08, "C10": -0.12, "C12": -0.11, "C14": -0.12, "C16": -0.11, "C18": 0.03, "C22": -0.06, "C25": -0.1, "C26": -0.12, "C28": -0.18, "C30": -0.23, "C32": -0.2}, "work_function_eV": {"the_layer_alone": 4.95, "with_it": 3.96}, "moment_of_the_cell_μB": {"the_layer_alone": 16.28, "with_it": 13.19}, "wavenumbers_cm-1": "845i 39 41 45 73 75 82 88 97 131 150 172 187 199 219 228 244 267 275 306 321 342 390 406 406 416 473 518 564 573 580 612 637 694 704 733 756 761 765 780 813 828 831 851 861 884 901 924 951 963 983 1006 1007 1031 1034 1039 1043 1048 1093 1149 1160 1197 1211 1224 1246 1249 1250 1293 1319 1327 1346 1356 1363 1376 1384 1427 1428 1439 1444 1447 1462 1744 2907 2919 2941 2956 2957 2982 2989 3004 3006 3011 3055 3079 3084 3122 3126 3135 3147", "structure_Å": "Ni1 0.00 0.00 5.72; C2 3.54 1.01 5.70; H3 3.17 0.57 4.76; H4 3.19 2.06 5.74; H5 4.63 1.03 5.64; C6 3.07 0.22 6.93; H7 3.57 0.63 7.82; H8 3.42 -0.83 6.84; C9 1.59 0.22 7.17; C10 0.72 1.37 7.15; H11 1.02 2.39 6.92; C12 -0.60 0.95 7.50; H13 -1.47 1.59 7.60; C14 -0.56 -0.47 7.69; H15 -1.41 -1.10 7.95; C16 0.79 -0.91 7.50; H17 1.15 -1.93 7.58; C18 -3.95 0.78 5.06; H19 -3.62 0.95 6.10; H20 -5.03 0.57 5.06; H21 -3.80 1.72 4.49; C22 -3.17 -0.37 4.45; H23 -4.05 -0.91 3.34; H24 -3.33 -1.32 4.98; C25 -1.78 -0.20 4.07; C26 -1.10 1.08 3.76; H27 -1.45 2.00 4.26; C28 0.36 0.79 3.84; H29 1.12 1.57 3.90; C30 0.58 -0.68 3.92; H31 1.53 -1.16 4.17; C32 -0.76 -1.25 4.20; H33 -0.97 -2.25 4.61; Ni(l) -3.01 -0.27 2.40; Ni(l) -1.73 1.79 1.99; Ni(l) 1.17 -0.01 1.97; Ni(l) -0.12 -2.02 2.35"}}, "notes": ["Ni(EtCp)2* is taken as it lands from the gas, with no full bond from its Ni to the slab. A form with one may be much lower, and may be the one in which it lands on another face."], "doubts": ["Some of these results are doubtful; see the notes after them."], "notes_on_the_results": {"doubts": ["Ni(EtCp)2* has a moment in r²SCAN+rVV10 that differs from rev-vdW-DF2's by over 2 μB, so that energy may include the slab's own magnetism.", "The top has a moment in r²SCAN+rVV10 that differs from rev-vdW-DF2's by over 2 μB, so that energy may include the slab's own magnetism.", "The layer alone has a moment in r²SCAN+rVV10 that differs from rev-vdW-DF2's by over 2 μB, so that energy may include the slab's own magnetism."]}, "run_times": ["a search for a fragment's layers with the learned potential PET-MAD (145 atoms): 5,665 s on 16 vCPUs (AMD EPYC).", "anneals by molecular dynamics, and relaxations with a learned potential, and not DFT (144 atoms): 119 s on one shared H100.", "relaxations with a learned potential, and not DFT (144 atoms): 1 s on one shared H100.", "rev-vdW-DF2 relaxation of a slab in our DFT code, 2 runs (144 atoms): 519 to 520 s each on 16 vCPUs (AMD EPYC).", "rev-vdW-DF2 single point on a slab in our DFT code, with a search for lower electronic states, 4 runs (144 to 177 atoms): 500 to 791 s each on 16 vCPUs (AMD EPYC).", "a search for a fragment's poses with the learned potential PET-MAD (177 atoms): 2,915 s on 16 vCPUs (AMD EPYC).", "a search for a step's saddles with the learned potential PET-MAD (177 atoms): 2,489 s on 16 vCPUs (AMD EPYC).", "rev-vdW-DF2 search for a saddle and its ends in our DFT code, with the learned potential PET-MAD choosing the steps (177 atoms): 7,240 s on 16 vCPUs (AMD EPYC).", "r²SCAN+rVV10 single point on a slab in our DFT code, with a search for lower electronic states, 2 runs (144 to 177 atoms): 2,977 to 4,856 s each on 16 vCPUs (AMD EPYC).", "optB88-vdW single point on a slab in our DFT code, with a search for lower electronic states, 2 runs (144 to 177 atoms): 581 to 859 s each on 16 vCPUs (AMD EPYC).", "RPBE single point on a slab in our DFT code, with a search for lower electronic states, 2 runs (144 to 177 atoms): 589 to 777 s each on 16 vCPUs (AMD EPYC).", "rev-vdW-DF2 force constants of an adsorbate by finite differences in our DFT code, 6 runs (177 atoms): 3,034 to 4,175 s each on 16 vCPUs (AMD EPYC)."]}